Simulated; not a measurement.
{"step": "a step that breaks O97–Al187, Al159–O249, Al170–O222 and O236–H272 and forms Al150–O236, Al187–O249 and O222–H272, which the search gave in place of Al–O + HF → Al–F + H–O", "site": "one of the stack's own Al–O bonds", "place": "2.8 Å into the amorphous Al₂O₃ from interface 2, amorphous In₃GaZn₂O₈ over amorphous Al₂O₃", "stack": "amorphous Al₂O₃ on amorphous In₃GaZn₂O₈", "model": "The clean cell has 270 atoms and is 11.0 × 11.0 Å in the plane. It repeats 15 Å of amorphous In₃GaZn₂O₈ and 12 Å of amorphous Al₂O₃, with no vacuum. The periodic stack has 15 Å of amorphous In₃GaZn₂O₈ and 12 Å of amorphous Al₂O₃, with two abrupt interfaces and no hydrogen. Both glasses were melted and quenched together, with walls to keep their cations from mixing, on the learned potential NEP89, and then annealed on the learned potential PET-MAD, while a restraint kept the layers from polarising along the normal. This one was chosen from 8 that r²SCAN relaxed, by their energies, gaps, built-in fields and odd coordinations. It was quenched as InGaZnO₄, and In then replaced half of the Ga, evenly in depth and on the sites with more neighbours. r²SCAN aged it by keeping whichever of 882 local disturbances lowered it, and relaxed its atoms and its period at a fixed area. The glass rearranged on that replacement, with atoms moving by up to 2.1 Å, so a site may have other neighbours than in the InGaZnO₄ stack. It is one model of many possible local structures.", "method": "Plane-wave PAW DFT in our DFT code, with waves that fade out about a cutoff of 510 eV and end at 561, the one k-point (¼, ¼, ¼) and 0.01 eV of Gaussian smearing. A model of springs sketched routes for this step, with its possible partners and the sides from which they meet. PET-MAD and another learned potential followed those, and proposed 1 route. The meta-GGA r²SCAN took a single point at each one's top, and relaxed the ends of each, with all atoms free in a fixed lattice. It ran a climbing-image nudged elastic band of five inner images on 1 of them. The screened hybrid HSE06 then relaxed that route's ends and band again. The values in the double range-separated hybrid HISS are single points on HSE06's structures. The values in r²SCAN+rVV10 and the GGA RPBE are single points on r²SCAN's structures. The periodic images of each stage's fitted dipole are removed by this study's own model of layered dielectrics. Every functional's start, top and end were solved with a search for lower electronic states. This is one step at one site of one model, and another mechanism can be lower. The energies have no vibrations, tunnelling or temperature.", "known_errors": "Against 10 measured activation energies of H₂'s reaction with dangling bonds and of the H's loss, with zero-point terms, HSE06 was 0.35 eV off on average (16% of their size). That missed our marks, but beat predicting no change between like cases. The others' mean misses were: HISS 0.36 eV (17%), r²SCAN 0.39 eV (18%). At the Si and Ge of a channel, its barriers counted from H₂ in the gas were on average 0.33 eV too low (21%), and its energies to free an H atom 0.48 eV too high (18%). Some of the measured barriers count from H₂ dissolved in the oxide, which could move that first error by 0.1 eV (6%) either way. Those are all in Si, SiGe, SiC or SiO₂, and no other material's, passivant's or step's energy was checked. In 162 cases drawn at random, a wider search from another seed found a top over 0.1 eV lower in r²SCAN for 11, by up to 1.05 eV (65% of its barrier). In 124 cases, VASP's r²SCAN barrier on the same structures differed by 0.01 eV on average (0.9%).", "notes": ["The path was begun for the named step, so a more direct one between these ends can be much lower.", "In HSE06 and r²SCAN the step between the relaxed ends differs from its name, as O236–H272 also breaks and F271–H272 is parted at both ends.", "In HSE06 and r²SCAN no part of the molecule ends on the bond's own Al165.", "In HSE06 the path passes a well of at least 0.53 eV, so it is more than one step, and only one of its tops was climbed.", "In r²SCAN the program warned that an end may lie above its minimum, which would make the barrier from it too low.", "In r²SCAN the path passes a well of at least 0.54 eV, so it is more than one step, and only one of its tops was climbed."], "conventions": "The reaction energy is the end's less the start's. Each is this route's own local minimum, with the reactants or the products side by side, and their lowest form can lie well under it. Atoms keep their numbers in the clean stack, but for added ones and the site's own H, which follow those, and z runs across the layers. Each near atom is given in one periodic image, so a bond may cross the cell's edge. An IAO charge is an atom's charge in our DFT code's intrinsic atomic orbitals.", "bonds_in_HSE06": {"broken": ["O97–Al187", "Al159–O249", "Al170–O222", "O236–H272"], "formed": ["Al150–O236", "Al187–O249", "O222–H272"]}, "reverse_barrier_eV": {"HSE06": 1.0, "HISS": 1.11, "r²SCAN": 0.96, "r²SCAN+rVV10": 0.93, "RPBE": 0.73}, "eV over the neutral site alone and HF in the gas": {"start": {"HSE06": 0.11, "HISS": 0.07, "r²SCAN": -0.23, "r²SCAN+rVV10": -0.43, "RPBE": 0.51}, "top": {"HSE06": 0.64, "HISS": 0.57, "r²SCAN": 0.33, "r²SCAN+rVV10": 0.11, "RPBE": 1.12}, "end": {"HSE06": -0.36, "HISS": -0.54, "r²SCAN": -0.63, "r²SCAN+rVV10": -0.82, "RPBE": 0.39}}, "agreement_of_the_functionals": {"spread_of_the_barrier": "0.12 eV, or 23% of HSE06's barrier", "all_give_the_reaction_energy_one_sign": true}, "paths": {"HSE06": {"distance_along_it_angstrom": [0.0, 2.0, 3.4, 4.36, 6.11, 8.11, 10.36], "uncorrected_energy_eV": [0.0, 0.51, 0.0, 0.03, -0.32, 0.21, -0.49], "lengths_angstrom": {"O97–Al187": [1.92, 2.48, 2.47, 2.55, 2.96, 3.03, 2.78], "Al150–O236": [2.57, 2.02, 2.02, 2.0, 1.94, 1.99, 2.03], "Al159–O249": [2.0, 2.21, 2.21, 2.27, 2.31, 2.34, 2.31], "Al165–O222": [2.84, 2.74, 2.84, 2.59, 2.78, 3.17, 3.17], "Al165–F271": [3.0, 3.39, 3.14, 3.5, 3.76, 3.21, 2.88], "Al170–O222": [2.03, 2.22, 2.11, 2.6, 3.17, 3.03, 2.62], "Al187–O249": [2.4, 1.92, 1.92, 1.9, 1.82, 1.83, 1.85], "O222–H272": [4.22, 3.23, 3.03, 2.86, 0.98, 0.99, 0.97], "O236–H272": [0.98, 2.79, 3.31, 3.26, 4.21, 4.86, 6.27], "F271–H272": [1.63, 0.95, 1.0, 0.99, 1.75, 2.79, 3.42]}}, "r²SCAN": {"distance_along_it_angstrom": [0.0, 2.0, 3.42, 4.89, 6.26, 8.02, 10.1], "uncorrected_energy_eV": [0.0, 0.53, -0.1, 0.43, -0.11, 0.27, -0.43], "lengths_angstrom": {"O97–Al187": [1.92, 2.51, 2.52, 2.7, 3.03, 3.06, 2.79], "Al150–O236": [2.58, 2.03, 2.02, 2.03, 1.92, 1.99, 2.04], "Al159–O249": [2.01, 2.23, 2.24, 2.3, 2.4, 2.36, 2.32], "Al165–O222": [2.84, 2.78, 2.86, 2.61, 2.87, 3.18, 3.17], "Al165–F271": [3.01, 3.4, 3.2, 3.58, 3.72, 3.24, 2.89], "Al170–O222": [2.01, 2.14, 2.07, 2.91, 3.17, 2.97, 2.6], "Al187–O249": [2.39, 1.91, 1.91, 1.87, 1.81, 1.82, 1.85], "O222–H272": [4.21, 3.25, 3.16, 1.83, 0.98, 0.99, 0.98], "O236–H272": [0.99, 2.79, 3.23, 3.46, 4.27, 5.01, 6.26], "F271–H272": [1.63, 0.95, 1.08, 0.96, 1.99, 2.93, 3.43]}}}, "hydrogen's_vibrations_in_r²SCAN": {"moving_atoms_with_all_others_held": ["H272"], "harmonic_modes_per_cm": {"start": [723, 1152, 3236], "top": ["337i", 828, 3357], "end": [798, 1069, 3403]}, "zero_point_energy_to_add_eV": {"barrier": {"H": -0.057, "D": -0.041}, "reverse_barrier": {"H": -0.067, "D": -0.048}, "reaction_energy": {"H": 0.01, "D": 0.007}}}, "electrons_in_HSE06": {"gap of amorphous In₃GaZn₂O₈, eV": 2.26, "start": {"iao_charges": {"F271": -0.52, "H272": 0.4, "Al165": 1.37, "O222": -0.9}}, "top": {"iao_charges": {"F271": -0.38, "H272": 0.45, "Al165": 1.37, "O222": -0.91}}, "end": {"iao_charges": {"F271": -0.52, "H272": 0.39, "Al165": 1.37, "O222": -0.76}}}, "ends_in_HSE06": {"start": [{"atom": "F271", "bonds_angstrom": {"Al160": 1.963, "Al177": 1.976}, "bond_angles_degrees": [94.4]}, {"atom": "H272", "bonds_angstrom": {"O236": 0.984}}, {"atom": "Al165", "bonds_angstrom": {"O212": 1.753, "O244": 1.77, "O97": 1.824, "O251": 1.825}, "bond_angles_degrees": [87.0, 98.0, 111.8, 113.7, 119.2, 123.7]}, {"atom": "O222", "bonds_angstrom": {"Al177": 1.785, "Al162": 1.786, "Al170": 2.031}, "bond_angles_degrees": [94.0, 120.2, 145.2]}], "end": [{"atom": "F271", "bonds_angstrom": {"Al177": 1.854, "Al160": 1.913}, "bond_angles_degrees": [99.2]}, {"atom": "H272", "bonds_angstrom": {"O222": 0.97}}, {"atom": "Al165", "bonds_angstrom": {"O97": 1.779, "O244": 1.779, "O212": 1.783, "O251": 1.826}, "bond_angles_degrees": [97.0, 97.0, 108.9, 113.4, 113.6, 125.8]}, {"atom": "O222", "bonds_angstrom": {"H272": 0.97, "Al162": 1.813, "Al177": 1.819}, "bond_angles_degrees": [107.8, 111.4, 131.8]}]}, "near_atoms_in_HSE06_angstrom": {"start": {"H272": [-0.76, 1.19, 0.19], "F271": [0.43, 0.29, 0.85], "O244": [-0.51, -1.9, 0.71], "O217": [-1.64, -0.12, -1.26], "Al160": [-0.82, -0.64, 2.04], "O236": [-1.26, 2.03, 0.04], "O212": [2.18, -1.79, -0.4], "O194": [0.07, 0.59, 3.12], "Al165": [1.1, -2.63, 0.7], "Al158": [0.04, 3.16, 0.58], "Al177": [1.63, 0.87, 2.3], "Al151": [-2.79, 1.23, -0.87], "O73": [-2.38, 0.05, 1.82], "O222": [2.61, -0.59, 1.98], "O267": [1.41, 2.52, 1.47], "Al162": [3.56, -0.72, 0.48], "O207": [3.53, 0.92, -0.45], "Al150": [-1.16, 3.57, -2.01], "O97": [1.71, -3.09, 2.36], "O251": [0.6, -4.37, 0.5], "O249": [-0.64, 4.57, 1.42], "O214": [2.68, 1.42, 3.67], "O269": [4.12, -2.4, 1.19], "Al159": [-1.11, -4.91, 0.21], "Al170": [3.38, -2.29, 2.79], "O197": [4.19, 2.36, 1.72], "O123": [5.36, -0.14, 0.65], "Al187": [1.04, -4.89, 2.18], "Al148": [4.44, 1.98, 3.48], "O69": [4.53, -1.43, 3.86], "In26": [3.6, -0.42, 5.5]}, "top, those over 0.1 Å from the start": {"H272": [0.0, 0.0, 0.0], "F271": [0.6, 0.7, 0.19], "O244": [-0.41, -1.65, 0.7], "O217": [-1.57, -0.07, -1.2], "Al160": [-1.01, -0.76, 2.17], "O236": [-1.47, 2.37, -0.14], "O194": [0.03, 0.57, 2.79], "Al165": [1.16, -2.59, 0.8], "Al158": [0.01, 2.98, 0.55], "Al177": [1.73, 0.92, 2.35], "O73": [-2.52, -0.04, 1.91], "O222": [2.58, -0.51, 1.88], "Al150": [-1.2, 3.49, -1.8], "O97": [1.73, -2.96, 2.44], "O251": [0.55, -4.3, 0.57], "O249": [-0.53, 4.53, 1.48], "O214": [2.69, 1.36, 3.77], "Al159": [-1.13, -4.8, 0.15], "Al187": [0.79, -5.23, 2.11]}, "end, those over 0.1 Å from the start": {"H272": [3.54, -0.34, 2.6], "F271": [0.58, 0.15, 0.95], "O236": [-1.42, 2.3, -0.19], "Al158": [-0.02, 3.01, 0.51], "O222": [2.86, -0.3, 1.9], "Al162": [3.65, -0.77, 0.34], "O207": [3.62, 0.91, -0.51], "Al150": [-1.2, 3.48, -1.83], "O97": [1.76, -2.82, 2.42], "O251": [0.59, -4.42, 0.59], "O249": [-0.56, 4.46, 1.51], "Al159": [-1.13, -4.79, 0.12], "Al170": [3.5, -2.67, 2.79], "Al187": [0.75, -5.39, 2.11], "O69": [4.44, -1.55, 3.8]}}, "run_times": ["r²SCAN relaxation in our DFT code (270 atoms): 64 s on 16 vCPUs (AMD EPYC).", "r²SCAN single point with a search for lower states in our DFT code, 4 runs (270 to 272 atoms): 129 to 283 s each on 16 vCPUs (AMD EPYC, Intel Xeon).", "sketches of the reaction's routes from a model of springs: 4 s on 2 vCPUs (AMD EPYC).", "searches for saddles and their ends with a learned potential, and not DFT (272 atoms): 88 s on one shared H100.", "search of the reaction's routes with the learned potential PET-MAD (272 atoms): 1,585 s on 16 vCPUs (AMD EPYC).", "r²SCAN single point in our DFT code (272 atoms): 83 s on 16 vCPUs (Intel Xeon).", "r²SCAN relaxation of a reaction's end in our DFT code, 2 runs (272 atoms): 112 to 168 s each on 16 vCPUs (AMD EPYC, Intel Xeon).", "r²SCAN elastic band in our DFT code (272 atoms): 5,507 s on 16 vCPUs (Intel Xeon).", "HSE06 relaxation in our DFT code (270 atoms): 32 s on one H200.", "HSE06 single point with a search for lower states in our DFT code (270 atoms): 598 s on 32 vCPUs (AMD EPYC).", "HSE06 relaxation of a reaction's end in our DFT code, 2 runs (272 atoms): 13 to 14 s each on one H200.", "HSE06 elastic band in our DFT code (272 atoms): 128 s on one H200.", "HSE06 single point with a search for lower states in our DFT code, 3 runs (272 atoms): 36 to 40 s each on one H200.", "HISS single point with a search for lower states in our DFT code, 3 runs (272 atoms): 55 to 57 s each on one H200.", "HISS single point with a search for lower states in our DFT code (270 atoms): 909 s on 32 vCPUs (Intel Xeon).", "RPBE single point with a search for lower states in our DFT code, 4 runs (270 to 272 atoms): 135 to 293 s each on 16 vCPUs (AMD EPYC, Intel Xeon).", "r²SCAN+rVV10 single point with a search for lower states in our DFT code, 4 runs (270 to 272 atoms): 128 to 365 s each on 16 vCPUs (AMD EPYC, Intel Xeon).", "r²SCAN displacements of hydrogen in our DFT code, 3 runs (272 atoms): 138 to 206 s each on 16 vCPUs (AMD EPYC, Intel Xeon)."]}